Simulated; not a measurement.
{"formula": "Zr2VAu", "space_group": "P4/mmm", "property": "Mössbauer parameters", "of": {"nucleus": "197Au"}, "method": {"name": "r²SCAN", "program": "dft", "known_error": "Those of linear gold(I) were 11 to 38% too small, and those of square-planar gold(III) up to 1.9 mm/s off, most of all where the measured one is near zero. These runs use the DFT code's usual PAW data, as the ground state did."}, "notes": ["The hyperfine field rests on the calculated magnetic order, leaves out its orbital and dipolar parts, which can be as large, and isn't given as a value. It has hardly been tested at this nucleus, and may be several times off.", "Spin–orbit coupling is left out, which can move the gradients at and beside Au. In our tests it moved some heavy elements' by next to nothing, and Bi's in Bi₂Se₃ by over half.", "The gradients are those of the magnetic state, whose order, uneven filling of the orbitals or slight distortion can give a site a gradient or an asymmetry that the structure's symmetry forbids.", "The line was fitted to shifts from −1.47 to +2.45 mm/s, so one outside that range may be further off.", "The remaining notes are on the crystal's structure and ground state.", "r²SCAN can give a metal moments that are too large, or that the real one lacks, and can choose the wrong order."], "values": {"sites": {"Au": {"isomer_shift_mm_per_s": null, "quadrupole_splitting_mm_per_s": -2.67, "Vzz_1e21_V_per_m2": -25.2, "asymmetry": 0, "Vzz_axis": "along c (towards a neighbouring V)", "contact_hyperfine_field_T": null}}}, "structure": {"cell": {"a": 3.419, "c": 6.631}, "sites": [["Zr", "2g", 0, 0, 0.2414], ["V", "1c", 0.5, 0.5, 0], ["Au", "1d", 0.5, 0.5, 0.5]], "relaxed_in": "r²SCAN", "starting_structure": "a calculated one from the Alexandria database"}, "ground_state": {"method": "r²SCAN", "program": "dft", "energy_above_hull_meV_per_atom": null, "magnetic_order": "antiferromagnetic"}, "notes_on_the_results": {"notes": ["The parameters are for atoms at rest. Velocities are for the γ ray of 77.3 keV. The splitting has the sign of eQVzz, for the ground level's tabulated quadrupole moment Q of +547 mb (Stone, IAEA, INDC(NDS)-0833, 2021).", "At Au the isomer shift comes out as +5.63 mm/s.", "At Au the calculation gives a contact hyperfine field of zero.", "By Löwdin's projections in the DFT code, Au's d orbitals hold 9.54 electrons, and dxy + dx²−y² − (dxz + dyz)/2 − dz² is +0.02, with z along the axis of Vzz. These counts move charge from anions to cations, so they compare only between sites with like neighbours, and to about 0.03 electron. A positive imbalance makes Vzz more positive, but uneven p orbitals, which aren't counted, often outweigh it.", "The isomer shift is against a source in Pt, from the density at the nucleus by a straight line that is fitted to the measured shifts of 12 sites. It misses those by nearly a fifth of their range, so the shift isn't given as a value.", "The remaining notes are on the crystal's structure and ground state.", "We don't give the energy above the hull, which is in doubt."]}, "run_times": {"this_property": ["r²SCAN single point with electric field gradients (8 atoms, 2,592 k-points, spin-polarised): 52 s on 16 vCPUs (Intel Xeon).", "r²SCAN single point with electric field gradients on a coarser k-mesh as a check (8 atoms, 1,176 k-points, spin-polarised): 3.1 min on 4 vCPUs (Intel Xeon).", "r²SCAN single point (8 atoms, 1,350 k-points, spin-polarised): 29 s on 16 vCPUs (AMD EPYC).", "Together these used 34 vCPU-minutes."]}}